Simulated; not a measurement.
{"material": "amorphous SiO₂/largely crystalline HfO₂ with an oxide layer of Pm, at 3.6×10¹⁴ cations/cm²", "family": "thinner and thicker dipole layers between amorphous silica and largely crystalline hafnia", "design": {"dopant": "Pm", "codopant": null, "share": 50, "cations": 4}, "added_cations_1e14_per_cm2": {"Pm": 3.63}, "method": "Learned potentials made this structure. NEP89 quenched the two films, and PET-MAD relaxed them, and then, with every mass set to 25 u, melted the middle of the stack at 5000 K, held it at 3200 K for 4.5 ps, cooled it to 1400 K in 9 ps and then to 100 K, and relaxed it. r²SCAN in our DFT code at 500 eV (PAW, Γ point, dipole correction) then relaxed it for up to 12 steps, towards 0.12 eV/Å. Atoms tagged 0 stayed where the potentials put them, and those tagged 2 moved as one body. The undoped stacks' and crystalline oxides' values were calculated beforehand in our DFT code, with the same PAW files. A threshold shift is the vacuum step of a blank, which is the same stack with a layer of HfO₂, less this stack's. The learned potential is poor for open 4f shells, so it melted La in place of Pm, and only the DFT relaxation tells the two apart. There Pm is trivalent, with its 4f electrons held in the core, so their levels are left out of the gap. The blank's layer has as many cations as this one. What HSE06 adds to the blank is taken from a blank with eight. No cell was tested for whether bonds still join the silica to the hafnia.", "check_against_measurements": "At this dose the method failed its check. With La, Al and Y, mean shifts from the blank were 0.165 V off, where predicting no shift gives 0.166, though the three came out in the measured order. From the stack with no layer, which wasn't the check's zero, they were 0.05 V off. The measured values were interpolated or scaled from other doses, and the other elements and quantities are unchecked at this one. No measured shift was compared for Pm.", "limits": "There is no silicon channel, gate metal or fixed charge, and the layer was put at the interface by hand. The potentials have no explicit long-range electrostatics. PET-MAD's energies favour large dipoles more than r²SCAN's do, so it probably exaggerates differences between layers. The slab's free faces can set its gap. The melt's height is fixed by an assumed volume for each oxide, which the added thickness mostly repeats.", "note": "This is one small glass. Its step scatters from glass to glass by 0.6 to 1.2 V, depending on the layer, so only the mean of many is a prediction. A state's shares are as our DFT code divides it among the atoms, and another division would give other shares.", "caution": "Some of these results are doubtful; see the notes after them.", "zero_of_the_shifts": "The blank only adds HfO₂ to HfO₂, which should shift nothing, yet its vacuum step lies 0.21 ± 0.05 V from that of the stack with no layer, for an unknown cause. So the zero of these shifts is unsure by about that much, and those from the blank were mostly more negative than the measured ones.", "threshold_shift_of_all_cells_V": {"mean": -0.421, "standard_error": 0.082, "cells": 128, "mean_from_the_stack_with_no_layer": -0.207}, "r2SCAN": {"vacuum_step_hafnia_less_silica_eV": -0.692, "slab_gap_eV": 4.197, "highest_filled_state_shares": {"O": 0.96, "Si": 0.0, "Hf": 0.03, "Pm": 0.01}, "lowest_empty_state_shares": {"O": 0.4, "Si": 0.0, "Hf": 0.59, "Pm": 0.01}, "threshold_shift_V": -0.637, "largest_force_left_eV_per_angstrom": 0.102, "dopants": {"Pm": {"effective_coordination_number": 5.34, "oxygen_bond_angstrom": 2.369, "share_of_its_oxygens_on_Si": 0.12, "share_of_its_oxygens_on_Hf": 0.88}}, "Si_O_Si_bridges": 46, "oxygens_on_one_Si": 4, "O_O_bonds": 0}, "structure_from_the_learned_potentials": {"cell_angstrom": [10.5, 10.5, 28.0], "elements": "O Si O O Si O O O Si O O O Si Si O O Si O O Si Si Si O O O O O O O Si Si O O Si O Si Si O Si O O O O O O O Si O O Si O Si O Si O Si O O O Si O O O Si O O Si Si O O O O O O Hf O O Hf O Hf O Hf O O Hf O O O O O O Hf O O Hf Hf O O Hf O Hf O O O O O O Hf Hf Hf O Hf O Hf Hf O Hf O O O O Hf O O O Hf Hf O O Hf O O O Hf O O Hf O O O Hf O O O O O O O Pm Pm O O Pm Pm", "tags": "1110100111100111100000000110110111001101000010001111101001101001000010112221222212112121221121211111221121111122211211221122122112221211122212211111111111", "positions_angstrom": [[0.834, 8.45, 12.456], [2.138, 8.274, 11.49], [5.887, 6.051, 9.215], [5.727, 4.44, 7.372], [4.182, 7.008, 13.164], [9.86, 3.636, 5.972], [4.069, 10.345, 7.711], [7.263, 7.696, 10.295], [0.665, 2.119, 11.975], [6.81, 3.781, 9.681], [4.157, 5.594, 13.899], [3.89, 1.062, 5.369], [5.192, 7.603, 6.157], [6.017, 0.868, 10.976], [0.702, 5.221, 10.045], [3.187, 5.854, 9.276], [1.633, 6.315, 9.321], [2.062, 2.992, 5.721], [9.553, 6.292, 6.13], [6.739, 4.906, 8.53], [4.602, 10.347, 6.166], [10.162, 10.208, 6.598], [0.714, 2.523, 7.909], [4.682, 3.587, 5.284], [3.867, 2.398, 7.627], [10.054, 1.647, 13.024], [2.16, 1.571, 12.317], [0.279, 1.008, 5.801], [8.838, 2.201, 9.091], [8.399, 8.506, 9.478], [3.622, 2.554, 6.008], [1.58, 7.785, 10.03], [4.702, 1.213, 11.886], [5.921, 8.229, 11.032], [6.201, 0.14, 6.333], [4.479, 6.776, 9.0], [9.812, 7.926, 12.165], [0.408, 1.61, 10.439], [4.22, 1.172, 8.653], [3.095, 1.163, 9.822], [7.399, 4.626, 5.396], [4.439, 8.884, 5.459], [8.222, 4.952, 7.843], [5.248, 6.187, 5.362], [5.645, 1.153, 9.408], [1.017, 6.368, 7.838], [5.783, 4.693, 5.78], [9.318, 7.638, 8.466], [9.845, 6.237, 12.016], [10.314, 4.83, 11.319], [5.615, 7.392, 12.395], [3.207, 0.767, 11.396], [2.931, 9.678, 11.508], [8.778, 4.847, 6.297], [6.261, 9.8, 11.278], [7.301, 9.563, 6.836], [8.658, 9.953, 6.057], [0.77, 3.777, 12.136], [3.001, 7.019, 12.016], [10.303, 7.266, 7.222], [7.321, 1.786, 11.265], [10.142, 0.188, 8.152], [4.367, 7.405, 7.527], [8.007, 2.905, 10.286], [7.586, 9.566, 8.439], [0.325, 8.695, 6.568], [10.347, 1.604, 8.92], [0.586, 2.57, 6.293], [8.979, 3.958, 11.054], [6.732, 8.081, 6.434], [9.367, 8.777, 10.81], [4.643, 8.035, 10.034], [8.758, 9.548, 20.701], [5.258, 6.825, 20.9], [1.759, 8.299, 22.286], [8.796, 9.861, 17.282], [3.5, 1.904, 22.71], [0.005, 0.463, 21.18], [5.251, 4.296, 20.704], [0.005, 5.712, 21.187], [4.325, 10.065, 16.455], [5.26, 8.299, 22.291], [10.478, 5.612, 19.034], [10.06, 2.956, 18.453], [7.006, 0.461, 21.187], [3.546, 0.103, 19.151], [7.004, 1.901, 22.715], [3.444, 2.902, 19.308], [0.008, 9.594, 22.653], [1.756, 6.825, 20.898], [8.003, 4.661, 16.613], [5.314, 3.02, 18.932], [1.755, 1.575, 20.894], [7.949, 3.544, 14.18], [8.752, 3.048, 22.291], [1.679, 9.934, 18.491], [1.273, 2.21, 15.154], [10.398, 4.584, 14.814], [5.294, 10.126, 18.312], [3.959, 2.726, 15.4], [1.752, 3.047, 22.287], [7.011, 9.595, 22.663], [7.463, 2.905, 18.672], [0.296, 8.285, 18.331], [3.508, 7.155, 22.71], [1.656, 7.029, 16.122], [1.896, 4.632, 17.367], [2.794, 1.25, 16.007], [8.779, 1.291, 18.216], [1.634, 6.622, 18.147], [0.004, 1.9, 22.711], [3.506, 5.712, 21.185], [8.757, 6.826, 20.899], [3.376, 8.311, 16.04], [1.603, 3.284, 18.747], [8.755, 1.578, 20.898], [8.689, 4.537, 18.444], [8.818, 7.281, 16.756], [3.51, 9.597, 22.662], [0.009, 7.153, 22.714], [1.934, 1.513, 17.733], [8.478, 8.316, 18.393], [5.263, 9.546, 20.705], [5.256, 1.574, 20.901], [7.155, 5.831, 19.086], [8.759, 8.299, 22.288], [7.005, 5.71, 21.188], [7.099, 0.31, 19.093], [3.472, 5.959, 19.1], [3.505, 0.461, 21.184], [6.996, 4.343, 22.665], [1.762, 9.546, 20.701], [8.691, 1.79, 16.233], [5.252, 3.049, 22.29], [4.723, 6.945, 16.499], [10.456, 0.404, 19.102], [5.272, 6.389, 18.264], [8.746, 4.298, 20.707], [7.01, 7.151, 22.716], [1.752, 4.296, 20.704], [9.74, 2.683, 14.737], [10.498, 4.343, 22.661], [3.501, 4.346, 22.662], [6.373, 8.293, 18.304], [9.068, 8.07, 13.593], [5.322, 4.449, 17.586], [1.722, 9.856, 16.268], [3.765, 8.259, 14.108], [2.366, 4.542, 15.021], [6.357, 3.007, 15.825], [5.402, 1.552, 17.581], [2.914, 8.274, 18.152], [10.234, 8.774, 15.655], [8.458, 5.762, 14.661]]}, "structure_after_r2SCAN": {"cell_angstrom": [10.5, 10.5, 28.0], "elements": "O Si O O Si O O O Si O O O Si Si O O Si O O Si Si Si O O O O O O O Si Si O O Si O Si Si O Si O O O O O O O Si O O Si O Si O Si O Si O O O Si O O O Si O O Si Si O O O O O O Hf O O Hf O Hf O Hf O O Hf O O O O O O Hf O O Hf Hf O O Hf O Hf O O O O O O Hf Hf Hf O Hf O Hf Hf O Hf O O O O Hf O O O Hf Hf O O Hf O O O Hf O O Hf O O O Hf O O O O O O O Pm Pm O O Pm Pm", "tags": "1110100111100111100000000110110111001101000010001111101001101001000010112221222212112121221121211111221121111122211211221122122112221211122212211111111111", "positions_angstrom": [[0.894, 8.504, 12.382], [2.184, 8.323, 11.411], [5.899, 6.064, 9.202], [5.727, 4.44, 7.372], [4.217, 7.191, 13.105], [9.86, 3.636, 5.972], [4.069, 10.345, 7.711], [7.312, 7.695, 10.288], [0.648, 2.163, 11.98], [6.787, 3.768, 9.66], [4.186, 5.852, 13.946], [3.89, 1.062, 5.369], [5.192, 7.603, 6.157], [6.032, 0.895, 10.955], [0.732, 5.279, 10.09], [3.195, 5.85, 9.271], [1.649, 6.338, 9.313], [2.062, 2.992, 5.721], [9.553, 6.292, 6.13], [6.739, 4.906, 8.53], [4.602, 10.347, 6.166], [10.162, 10.208, 6.598], [0.714, 2.523, 7.909], [4.682, 3.587, 5.284], [3.867, 2.398, 7.627], [10.032, 1.713, 13.029], [2.154, 1.61, 12.296], [0.279, 1.008, 5.801], [8.832, 2.193, 9.085], [8.42, 8.532, 9.465], [3.622, 2.554, 6.008], [1.616, 7.833, 9.958], [4.705, 1.228, 11.85], [5.968, 8.265, 10.987], [6.201, 0.14, 6.333], [4.479, 6.776, 9.0], [9.856, 8.046, 12.115], [0.407, 1.646, 10.44], [4.22, 1.172, 8.653], [3.085, 1.24, 9.798], [7.399, 4.626, 5.396], [4.439, 8.884, 5.459], [8.222, 4.952, 7.843], [5.248, 6.187, 5.362], [5.651, 1.16, 9.389], [1.017, 6.368, 7.838], [5.783, 4.693, 5.78], [9.318, 7.638, 8.466], [9.804, 6.349, 11.982], [10.274, 4.914, 11.318], [5.675, 7.465, 12.361], [3.204, 0.82, 11.359], [2.943, 9.736, 11.395], [8.778, 4.847, 6.297], [6.316, 9.833, 11.227], [7.301, 9.563, 6.836], [8.658, 9.953, 6.057], [0.681, 3.833, 12.17], [3.056, 7.074, 11.933], [10.303, 7.266, 7.222], [7.324, 1.825, 11.265], [10.142, 0.188, 8.152], [4.367, 7.405, 7.527], [8.008, 2.931, 10.27], [7.586, 9.566, 8.439], [0.325, 8.695, 6.568], [10.347, 1.604, 8.92], [0.586, 2.57, 6.293], [8.968, 4.04, 10.962], [6.732, 8.081, 6.434], [9.391, 8.878, 10.764], [4.686, 8.062, 9.995], [8.876, 10.076, 20.406], [5.377, 7.354, 20.605], [1.877, 8.828, 21.991], [8.939, 10.31, 17.001], [3.618, 2.432, 22.415], [0.123, 0.991, 20.885], [5.37, 4.824, 20.408], [0.123, 6.24, 20.892], [4.389, 10.552, 16.155], [5.379, 8.827, 21.995], [10.565, 6.135, 18.762], [10.165, 3.453, 18.149], [7.124, 0.99, 20.892], [3.675, 0.597, 18.849], [7.122, 2.429, 22.42], [3.567, 3.353, 19.069], [0.127, 10.123, 22.358], [1.874, 7.353, 20.603], [7.987, 5.108, 16.392], [5.431, 3.512, 18.654], [1.873, 2.104, 20.599], [8.018, 4.015, 13.931], [8.871, 3.576, 21.996], [1.79, 10.425, 18.204], [1.315, 2.702, 14.899], [10.464, 5.015, 14.691], [5.409, 10.634, 17.992], [4.011, 3.186, 15.209], [1.871, 3.575, 21.992], [7.13, 10.123, 22.368], [7.576, 3.408, 18.488], [0.405, 8.78, 18.052], [3.626, 7.684, 22.415], [1.722, 7.474, 15.888], [2.016, 5.088, 17.178], [2.843, 1.69, 15.672], [8.871, 1.778, 17.96], [1.74, 7.097, 17.91], [0.123, 2.429, 22.416], [3.624, 6.24, 20.89], [8.876, 7.354, 20.604], [3.444, 8.781, 15.781], [1.722, 3.698, 18.509], [8.873, 2.106, 20.602], [8.796, 5.03, 18.187], [8.93, 7.661, 16.58], [3.629, 10.126, 22.366], [0.128, 7.681, 22.419], [2.055, 1.979, 17.427], [8.572, 8.79, 18.156], [5.382, 10.074, 20.41], [5.374, 2.102, 20.606], [7.289, 6.37, 18.805], [8.878, 8.827, 21.992], [7.124, 6.239, 20.893], [7.221, 0.791, 18.805], [3.606, 6.473, 18.815], [3.624, 0.99, 20.889], [7.114, 4.872, 22.369], [1.88, 10.075, 20.405], [8.681, 2.305, 16.008], [5.371, 3.578, 21.994], [4.86, 7.503, 16.251], [10.579, 0.926, 18.814], [5.403, 6.884, 17.983], [8.865, 4.826, 20.411], [7.128, 7.68, 22.42], [1.871, 4.824, 20.409], [9.749, 3.109, 14.522], [10.616, 4.872, 22.365], [3.62, 4.875, 22.366], [6.484, 8.805, 18.024], [9.155, 8.298, 13.542], [5.435, 4.939, 17.31], [1.781, 10.295, 15.971], [3.791, 8.566, 13.851], [2.346, 4.906, 14.932], [6.411, 3.544, 15.603], [5.59, 2.058, 17.281], [2.997, 8.762, 17.873], [10.355, 9.101, 15.529], [8.593, 6.164, 14.542]]}, "notes_on_the_results": {"known_limit": "Where our DFT code holds a lanthanide's 4f shell in the core, it uses pslibrary's PAW files with an added f projector. That projector was set by agreement with VASP, so a repeat in VASP isn't wholly independent. "}, "run_times": ["melt and quench of 2 cells with the learned potential PET-MAD, 64 runs (154 atoms): 2,827 to 5,290 s each on 4 vCPUs (AMD EPYC).", "r²SCAN relaxation in our DFT code, 128 runs (154 atoms): 116 to 854 s each on 16 vCPUs (AMD EPYC, Intel Xeon).", "HSE06 single point in our DFT code, 4 runs (154 atoms): 492 to 603 s each on 16 vCPUs (AMD EPYC)."]}